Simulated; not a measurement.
{"formula": "V3Ni5Sb5", "space_group": "C2", "property": "relaxed structure and formation energy", "method": {"name": "r²SCAN", "program": "dft", "known_error": "On compounds other than oxides and halides in our tests, it missed measured formation enthalpies by 0.06 eV per atom and volumes by 1.6% on average. Its competing phases and elements may have used any of our builds. Put on one zero, their energies agreed within 0.13 meV per atom in nine of ten, but about one magnetic run in fifty ended in another state."}, "notes": ["A learned potential took the relaxation's first steps, and DFT finished it. No distortion of lower symmetry was looked for, except any that an order of spins or orbitals brings, so the crystal may be unstable against one.", "The values with spin–orbit coupling rest on a further run, with no atom moved. All the others leave it out.", "The hull is built from a list of measured and predicted phases of these elements, in the same method. Most of those were relaxed by a learned potential and then loosely by DFT, which in a few left the potential's cell as it was.", "In our tests the cohesive energies of 22 transition metals missed by 0.4 eV per atom on average, and a compound carries its elements' errors in proportion.", "A label such as V1 counts that element's sites, in the structure's order.", "The formation energy is relative to bcc V, ferromagnetic fcc Ni and rhombohedral Sb.", "Our list of phases has no other structure of this formula, so none was compared."], "caution": "Some of these results are doubtful; see the notes after them.", "structure": {"cell": {"a": 12.741, "b": 5.799, "c": 9.057, "beta": 134.96}, "sites": [["V", "2a", 0, 0, 0], ["V", "4c", 0.1971, 0.9885, 0.7966], ["Ni", "2b", 0, 0.1976, 0.5], ["Ni", "4c", 0.1099, 0.7602, 0.9169], ["Ni", "4c", 0.196, 0.238, 0.2751], ["Sb", "2a", 0, 0.5033, 0], ["Sb", "4c", 0.1146, 0.9821, 0.405], ["Sb", "4c", 0.1763, 0.4878, 0.7775]], "relaxed_in": "r²SCAN", "before_relaxation": {"source": "a calculated one from the Open Quantum Materials Database", "space_group": "C2", "cell": {"a": 12.839, "b": 5.834, "c": 9.101, "beta": 134.85}, "sites": [["V", "2a", 0, 0, 0], ["V", "4c", 0.1975, 0.9898, 0.7966], ["Ni", "2b", 0, 0.2001, 0.5], ["Ni", "4c", 0.1104, 0.7602, 0.917], ["Ni", "4c", 0.1957, 0.2389, 0.2764], ["Sb", "2a", 0, 0.5037, 0], ["Sb", "4c", 0.1132, 0.9814, 0.4038], ["Sb", "4c", 0.1772, 0.4889, 0.7777]]}}, "values": {"formation_energy_eV_per_atom": -0.259, "energy_above_hull_meV_per_atom": 0, "cohesive_energy_eV_per_atom": 4.11, "band_gap_eV": 0.47, "gap_is_direct": false, "least_direct_gap_eV": 0.7, "density_g_per_cm3": 7.4, "volume_Å3_per_atom": 18.21, "magnetic_order": "none", "formation_energy_with_spin_orbit_eV_per_atom": -0.256, "band_gap_with_spin_orbit_eV": 0.47, "least_direct_gap_with_spin_orbit_eV": 0.69, "dimensions_of_bonding": 3, "is_polar": true, "nearest_neighbours_Å": {"V–Ni": 2.34, "Ni–Sb": 2.45}, "neighbours": {"V1 and V2": "4 Ni at 2.34 to 2.50 Å and 6 Sb at 2.83 to 3.05 Å", "Ni1 and Ni3": "2 V at 2.34 to 2.37 Å and 4 Sb at 2.45 to 2.53 Å", "Ni2": "3 V (1 at 2.43, 1 at 2.44 and 1 at 2.50 Å) and 4 Sb at 2.48 to 2.56 Å", "Sb1 and Sb3": "4 Ni at 2.45 to 2.51 Å and 4 V at 2.87 to 3.05 Å", "Sb2": "4 Ni at 2.49 to 2.56 Å and 3 V (1 at 2.83, 1 at 2.90 and 1 at 2.98 Å)"}, "shortest_distances_of_other_pairs_Å": {"Sb–Sb": 3.68, "Ni–Ni": 3.79, "V–V": 3.99}, "lowest_mixture_of_other_formulas": [{"formula": "NiSb", "space_group": "P6_3/mmc", "share_of_atoms": 0.631, "formation_energy_eV_per_atom": -0.255, "structure_is_from": "the Materials Project"}, {"formula": "V3Sb", "space_group": "Pm-3n", "share_of_atoms": 0.277, "formation_energy_eV_per_atom": -0.278, "structure_is_from": "the Materials Project"}, {"formula": "VNi3", "space_group": "I4/mmm", "share_of_atoms": 0.092, "formation_energy_eV_per_atom": -0.223, "structure_is_from": "the Materials Project"}], "energy_above_that_mixture_meV_per_atom": 0}, "notes_on_the_results": {"notes": ["With a gap as narrow as this crystal's, r²SCAN can put the wrong valley lowest, as it does in Ge.", "No moments survive from a start with parallel spins.", "The band gap is indirect, from the zone-boundary point k = (0.5, 0.5, 0) to the zone-boundary point k = (0, 0, 0.5). The least direct gap lies at a point near k = (0.4, 0, −0.6). Here k is in the reciprocal axes of the conventional cell.", "Without spin–orbit coupling, a narrow gap in r²SCAN of a compound of Sb, Te, Hg or Tl can be too wide as well as too narrow."]}, "run_times": {"relaxation_and_ground_state": ["The learned potential PET-OMat, first guess at the structure, which DFT may not use (13 atoms): 7 s on 4 vCPUs (Intel Xeon).", "r²SCAN single point, 3 runs (13 atoms): from 29 s (48 k-points) to 65 s (160 k-points) on 4 vCPUs (Intel Xeon), summing to 2.4 min.", "r²SCAN single point (13 atoms, 192 k-points): 10 s on 16 vCPUs (AMD EPYC).", "r²SCAN relaxation (13 atoms, 100 k-points, 4 steps): 13 s on 16 vCPUs (AMD EPYC).", "r²SCAN single point with band energies, 2 runs (13 atoms, 96 k-points): 20 s (bands at 51 k-points) and 43 s (bands at 172 k-points) on 16 vCPUs (Intel Xeon).", "r²SCAN+SOC single point with band energies (13 atoms, 48 k-points, bands at 13 k-points): 36 s on 16 vCPUs (Intel Xeon).", "Together these used 42 vCPU-minutes."]}}